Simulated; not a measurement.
{"formula": "Ba7Au2N2", "space_group": "C2/m", "property": "plasma frequency and Fermi velocity", "method": {"name": "r²SCAN", "program": "The DFT code and BoltzTraP2 26.3.1", "known_error": "In our tests on 28 metals, its plasma frequencies missed the measured ones by 13% in the median and were mostly too high, most of all in the magnets Fe and FeSn, at 1.7 and 2.6 times the measured."}, "notes": ["BoltzTraP2 interpolated the bands from 2532 irreducible k-points. The sums over the Fermi surface are at 300 K, without spin–orbit coupling. The plasma frequency is Drude's, unscreened. All electrons are taken to have one mean free path λ, which isn't calculated. Correlations that make electrons heavier are left out.", "These are the figures of the magnetic order that is given, and can change much with that order."], "caution": "The crystal's structure or ground state is in some doubt; see the notes after the results.", "structure": {"cell": {"a": 9.313, "b": 13.637, "c": 7.719, "beta": 99.95}, "sites": [["Ba", "2a", 0, 0, 0], ["Ba", "4i", 0.4142, 0, 0.2012], ["Ba", "8j", 0.2257, 0.1571, 0.7206], ["Au", "4h", 0, 0.3234, 0.5], ["N", "4i", 0.265, 0, 0.8938]], "relaxed_in": "r²SCAN", "starting_structure": "a calculated one from the Alexandria database"}, "values": {"plasma_frequency_eV": 1.5, "rms_fermi_velocity_1e5_m_per_s": 2.49, "resistivity_times_mean_free_path_1e-16_ohm_m2": 57.3, "lowest_plasma_frequency_eV": 1.32, "highest_plasma_frequency_eV": 1.81, "resistivity_times_mean_free_path_along_best_axis_1e-16_ohm_m2": 39.9, "resistivity_times_mean_free_path_along_worst_axis_1e-16_ohm_m2": 75.6, "spin_polarisation_of_current_percent": 21}, "ground_state": {"method": "r²SCAN", "program": "dft", "energy_above_hull_meV_per_atom": 95, "magnetic_order": "ferromagnetic", "kind_of_order_is_decided_in_this_method": false}, "notes_on_the_results": {"notes": ["The plasma frequency is 1.81 eV at 7° from a, 1.33 along b and 1.32 at 7° from the normal to the ab plane, with a root mean square of 1.50.", "The resistivity times λ is 39.9 × 10⁻¹⁶ Ω m² at 8° from a, 71.0 along b and 75.6 at 8° from the normal to the ab plane, with a harmonic mean of 57.3.", "The mean plasma frequency is 1.17 eV for the majority spin and 0.95 eV for the minority spin, which add in squares. In these sums the two spins have 0.36 and 0.26 states per eV and atom, with root-mean-square velocities of 2.54 and 2.41 × 10⁵ m/s. With one relaxation time, the current's spin polarisation is 21%, in favour of the majority spin.", "The remaining notes are on the crystal's structure and ground state.", "The magnetic order is undecided, since no order with opposed spins was tried. DFT often gives a metal weak moments that the real one lacks, so this one's may not be real."]}, "run_times": {"this_property": ["r²SCAN single point with band energies, 12 runs (11 atoms, 216 k-points, spin-polarised): from 76 s (bands at 48 k-points) to 5.9 min (bands at 844 k-points) on 16 vCPUs, summing to 27 min.", "BoltzTraP2, band interpolation and Boltzmann transport, 5 runs (11 atoms): from 4 s (9 bands, 48 irreducible k-points) to 39 s (10 bands, 2,532 irreducible k-points) on 4 vCPUs (AMD EPYC), summing to 60 s.", "Together these used 7.2 vCPU-hours."]}}